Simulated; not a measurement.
{"formula": "V3Cr2Ni", "space_group": "P4/mmm", "property": "Bader charges", "method": {"name": "r²SCAN, with Bader's analysis of the density", "program": "our DFT code", "known_error": "In our tests on over 100 crystals, our DFT code's and VASP's mean charges of an element differed by 0.01 e in the median, and by about 0.3 e at most, in perchlorates, where our DFT code's match a calculation with all the electrons."}, "notes": ["Sites are numbered by element in the order of the structure's list, and are given only where an element's atoms differ by 0.05 e or more.", "A Bader charge is not an oxidation state: in a salt it's usually smaller, and in an alloy it also counts how the atoms share the space.", "Our own script averages the atoms' charges, and gives any maximum of the density on a bond between two like atoms of a non-metal or metalloid to those atoms.", "Electrons between the atoms, as in an electride, count as an atom's unless the density has a maximum there.", "The remaining notes are on the crystal's structure and ground state.", "r²SCAN puts the magnetic metals Cr, Fe and Co too low in energy beside many of their compounds, so one that has been made can seem unstable, most of all where that element is among its competing phases.", "r²SCAN can give a metal moments that are too large, or that the real one lacks, and can choose the wrong order."], "values": {"mean_charges_e": {"V": 0.62, "Cr": -0.41, "Ni": -1.04}, "charges_of_unlike_sites_e": {"V1": 0.51, "V2": 0.67}, "mean_basin_volumes_Å3": {"V": 11.1, "Cr": 13.7, "Ni": 14.7}}, "structure": {"cell": {"a": 2.952, "c": 8.629}, "sites": [["V", "1a", 0, 0, 0], ["V", "2g", 0, 0, 0.3339], ["Cr", "2h", 0.5, 0.5, 0.1707], ["Ni", "1d", 0.5, 0.5, 0.5]], "relaxed_in": "r²SCAN", "starting_structure": "a calculated one from the Alexandria database"}, "ground_state": {"method": "r²SCAN", "program": "our DFT code", "energy_above_hull_meV_per_atom": 77, "magnetic_order": "ferrimagnetic"}, "run_times": {"this_property": ["Our DFT code, r²SCAN single point with Bader charges (6 atoms, 1,152 k-points, spin-polarised): 83 s on 4 vCPUs (AMD EPYC)."]}}